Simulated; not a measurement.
{"formula": "Ti3TaPd2", "space_group": "P4/mmm", "property": "plasma frequency and Fermi velocity", "method": {"name": "r²SCAN", "program": "The DFT code and BoltzTraP2 26.3.1", "known_error": "In our tests on 28 metals, its plasma frequencies missed the measured ones by 13% in the median and were mostly too high, most of all in the magnets Fe and FeSn, at 1.7 and 2.6 times the measured."}, "notes": ["BoltzTraP2 interpolated the bands from 1680 irreducible k-points. The sums over the Fermi surface are at 300 K, without spin–orbit coupling, averaged over magnetic domains. The plasma frequency is Drude's, unscreened. All electrons are taken to have one mean free path λ, which isn't calculated. Correlations that make electrons heavier are left out.", "These are the figures of the magnetic order that is given, and can change much with that order.", "The remaining notes are on the crystal's structure and ground state.", "r²SCAN can give a metal moments that are too large, or that the real one lacks, and can choose the wrong order."], "caution": "The crystal's structure or ground state is in some doubt; see the notes after the results.", "structure": {"cell": {"a": 3.011, "c": 10.791}, "sites": [["Ti", "1a", 0, 0, 0], ["Ti", "2g", 0, 0, 0.3242], ["Ta", "1d", 0.5, 0.5, 0.5], ["Pd", "2h", 0.5, 0.5, 0.1698]], "relaxed_in": "r²SCAN", "starting_structure": "a calculated one from the Alexandria database"}, "values": {"plasma_frequency_eV": 2.77, "rms_fermi_velocity_1e5_m_per_s": 2.22, "resistivity_times_mean_free_path_1e-16_ohm_m2": 15.8, "lowest_plasma_frequency_eV": 1.84, "highest_plasma_frequency_eV": 3.13, "resistivity_times_mean_free_path_along_best_axis_1e-16_ohm_m2": 12.6, "resistivity_times_mean_free_path_along_worst_axis_1e-16_ohm_m2": 31.8}, "ground_state": {"method": "r²SCAN", "program": "dft", "energy_above_hull_meV_per_atom": 46, "magnetic_order": "antiferromagnetic", "kind_of_order_is_decided_in_this_method": false}, "notes_on_the_results": {"notes": ["The plasma frequency is 3.13 eV in the ab plane and 1.84 along c, with a root mean square of 2.77. On their own k-mesh, these sums have 0.97 states per eV and atom at the Fermi level.", "The resistivity times λ is 12.6 × 10⁻¹⁶ Ω m² in the ab plane and 31.8 along c, with a harmonic mean of 15.8.", "The remaining notes are on the crystal's structure and ground state.", "The magnetic order is undecided, since the lowest states are too close to rank with confidence.", "In its magnetic order, a distortion shifts atoms by up to 0.09 Å, which is averaged out in the structure that is given."]}, "run_times": {"this_property": ["r²SCAN single point with band energies, 21 runs (24 atoms, 256 k-points, spin-polarised): from 91 s (bands at 48 k-points) to 3.0 min (bands at 264 k-points) on 16 vCPUs (AMD EPYC), summing to 51 min.", "BoltzTraP2, band interpolation and Boltzmann transport, 5 runs (24 atoms, 42 bands): from 7 s (48 irreducible k-points) to 27 s (1,680 irreducible k-points) on 4 vCPUs (AMD EPYC), summing to 66 s.", "Together these used 14 vCPU-hours."]}}